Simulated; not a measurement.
{"formula": "La4IrGe", "space_group": "P2_1/m", "property": "Bader charges", "method": {"name": "r²SCAN, with Bader's analysis of the density", "program": "our DFT code", "known_error": "In our tests on over 100 crystals, our DFT code's and VASP's mean charges of an element differed by 0.01 e in the median, and by about 0.3 e at most, in perchlorates, where our DFT code's match a calculation with all the electrons."}, "notes": ["Sites are numbered by element in the order of the structure's list, and are given only where an element's atoms differ by 0.05 e or more.", "A Bader charge is not an oxidation state: in a salt it's usually smaller, and in an alloy it also counts how the atoms share the space.", "Our own script averages the atoms' charges, and gives any maximum of the density on a bond between two like atoms of a non-metal or metalloid to those atoms.", "Electrons between the atoms, as in an electride, count as an atom's unless the density has a maximum there.", "The values leave out spin–orbit coupling."], "caution": "The crystal's structure or ground state is in some doubt; see the notes after the results.", "structure": {"cell": {"a": 6.516, "b": 7.04, "c": 8.068, "beta": 91.32}, "sites": [["La", "2e", 0.0951, 0.25, 0.0984], ["La", "2e", 0.8649, 0.25, 0.6001], ["La", "4f", 0.413, 0.5001, 0.7738], ["Ir", "2e", 0.7072, 0.25, 0.9318], ["Ge", "2e", 0.3098, 0.25, 0.4539]], "relaxed_in": "r²SCAN", "starting_structure": "a calculated one from the Alexandria database"}, "values": {"mean_charges_e": {"La": 1.06, "Ir": -2.33, "Ge": -1.92}, "charges_of_unlike_sites_e": {"La1": 1.06, "La2": 1.2, "La3": 1.0}, "mean_basin_volumes_Å3": {"La": 28.1, "Ir": 35.6, "Ge": 37.0}}, "ground_state": {"method": "r²SCAN", "program": "our DFT code", "energy_above_hull_meV_per_atom": 83, "magnetic_order": "ferromagnetic", "kind_of_order_is_decided_in_this_method": false}, "notes_on_the_results": {"notes": ["The remaining notes are on the crystal's structure and ground state.", "The magnetic order is undecided, since a rougher run with opposed spins, which are slight within the atomic spheres, ended near or below parallel spins and wasn't followed up. DFT often gives a metal weak moments that the real one lacks, so this one's may not be real."]}, "run_times": {"this_property": ["Our DFT code, r²SCAN single point with Bader charges, 2 runs (12 atoms, 252 k-points, spin-polarised): 47 s to 3.0 min each on 16 vCPUs."]}}